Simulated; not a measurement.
{"formula": "CsIn2Cl3", "space_group": "Pmc2_1", "property": "Bader charges", "method": {"name": "r²SCAN+rVV10, with Bader's analysis of the density", "program": "our DFT code", "known_error": "In our tests on over 100 crystals, our DFT code's and VASP's mean charges of an element differed by 0.01 e in the median, and by about 0.3 e at most, in perchlorates, where our DFT code's match a calculation with all the electrons."}, "notes": ["A Bader charge is not an oxidation state: in a salt it's usually smaller, and in an alloy it also counts how the atoms share the space.", "Our own script averages the atoms' charges, and gives any maximum of the density on a bond between two like atoms of a non-metal or metalloid to those atoms.", "The remaining notes are on the crystal's structure and ground state.", "The gap of a halide in r²SCAN+rVV10 is typically 25 to 35% too narrow, by our tests."], "structure": {"cell": {"a": 4.225, "b": 11.009, "c": 8.406}, "sites": [["Cs", "2a", 0, 0.1006, 0], ["In", "2a", 0, 0.2836, 0.4653], ["In", "2b", 0.5, 0.4856, 0.9238], ["Cl", "2a", 0, 0.3962, 0.1221], ["Cl", "2b", 0.5, 0.115, 0.3297], ["Cl", "2b", 0.5, 0.2743, 0.7691]], "relaxed_in": "r²SCAN+rVV10", "starting_structure": "a calculated one from the Alexandria database"}, "values": {"mean_charges_e": {"Cs": 0.85, "In": 0.73, "Cl": -0.77}, "mean_basin_volumes_Å3": {"Cs": 37.4, "In": 28.0, "Cl": 33.6}}, "ground_state": {"method": "r²SCAN+rVV10", "program": "our DFT code", "energy_above_hull_meV_per_atom": 92, "magnetic_order": "none"}, "run_times": {"this_property": ["Our DFT code, r²SCAN+rVV10 single point with Bader charges (12 atoms, 120 k-points): 53 s on 4 vCPUs (Intel Xeon)."]}}